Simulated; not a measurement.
{"formula": "Cs2NaBiCl6", "space_group": "Fm-3m", "property": "the gap's shift by zero-point motion and by warming, and its slope", "method": {"name": "the gap with temperature, starting from the crystal as relaxed in r²SCAN+rVV10", "program": "VASP 6.6.1; our DFT code; the learned potential PET-OMAD; the learned potential PET-MAD", "settings": {"functional": "r2SCAN"}, "run_in": "r²SCAN", "in_general": "Second-order perturbation theory (Allen, Heine and Cardona, non-adiabatic) shifts the ground state's band edges by PBEsol's or r²SCAN's harmonic phonons, corrected for long polar waves. Thermal expansion comes from a learned potential, which relaxes the crystal itself, and its effect from the ground state's method. Anharmonicity, spin–orbit coupling and excitons are omitted. PBE's zero-point shifts mostly lie within 25% of measured ones (Miglio and others, 2020), and slopes are usually too gentle. A run that names no functional takes r²SCAN where the tool allows that for the crystal, and otherwise PBEsol. In our tests on 15 crystals, r²SCAN's zero-point shifts were 40% over measured ones at the median. PBEsol's shifts are ABINIT's or Quantum ESPRESSO 7.5's, with our own pseudopotentials. r²SCAN's are VASP's, from displaced supercells. Our scripts join the sums and work out α, the expansion, supercells' force constants and, outside ABINIT, the longest waves."}, "structure": {"cell": {"a": 10.767}, "sites": [["Cs", "8c", 0.25, 0.25, 0.25], ["Na", "4a", 0, 0, 0], ["Bi", "4b", 0.5, 0.5, 0.5], ["Cl", "24e", 0.2502, 0, 0]], "relaxed_in": "r²SCAN+rVV10", "starting_structure": "a measured one from the Crystallography Open Database"}, "values": {"zero-point_shift_of_the_gap_with_r²SCAN's_phonons_in_meV": null, "shift_of_the_gap_at_300_K_from_the_static_crystal's_with_r²SCAN's_phonons_in_meV": null, "change_of_the_gap_with_temperature_near_300_K_with_r²SCAN's_phonons_in_meV/K": null, "change_of_the_gap_with_temperature_near_300_K_at_a_fixed_lattice_with_r²SCAN's_phonons_in_meV/K": null, "zero-point_shift_of_the_gap_at_a_fixed_lattice_with_r²SCAN's_phonons_in_meV": null, "shift_of_the_gap_at_300_K_at_a_fixed_lattice_with_r²SCAN's_phonons_in_meV": null, "band_gap_at_300_K_with_r²SCAN's_phonons_in_eV": null, "Fröhlich_coupling_α_of_the_more_strongly_coupled_carrier_with_r²SCAN's_phonons": null}, "notes_on_the_results": {"notes": ["The gap with temperature, by the non-adiabatic theory of Allen, Heine and Cardona in VASP, with r²SCAN's electrons and harmonic phonons in the ground state's own cell: no result. In r²SCAN it has an imaginary phonon, of 1i meV, at Γ, so there are no harmonic vibrations to average over. So soft a mode depends on the functional and the meshes, and needn't mean that the crystal distorts."]}, "run_times": {"this_calculation": ["Our DFT code, r²SCAN single point (10 atoms, 3×3×3 k-mesh): 3 s on 4 vCPUs (AMD EPYC).", "Our DFT code, r²SCAN DFPT permittivity and Born charges with their ground state (10 atoms, 3×3×3 k-mesh, further k-points of its own for the field's response): 26 s on 4 vCPUs (AMD EPYC).", "The learned potential PET-OMAD, relaxation, and quasi-harmonic phonons in supercells (10-atom unit cell): 38 s on 4 vCPUs (AMD EPYC).", "The learned potential PET-MAD, relaxation, and quasi-harmonic phonons in supercells (10-atom unit cell): 45 s on 4 vCPUs (AMD EPYC)."]}}